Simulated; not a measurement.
{"formula": "Hf4AuZnC2", "space_group": "P-6m2", "property": "relaxed structure and formation energy", "method": {"name": "r²SCAN", "program": "dft", "known_error": "On alloys and other crystals with few anions or none in our tests, it missed measured formation enthalpies by 0.05 eV per atom and volumes by 1.5% on average. Its competing phases and elements may have used any of our builds. Put on one zero, their energies agreed within 0.13 meV per atom in nine of ten, but about one magnetic run in fifty ended in another state."}, "notes": ["A learned potential took the relaxation's first steps, and DFT finished it. No distortion of lower symmetry was looked for, except any that an order of spins or orbitals brings, so the crystal may be unstable against one.", "The values with spin–orbit coupling rest on a further run, with no atom moved. All the others leave it out.", "The hull is built from a list of measured and predicted phases of these elements, in the same method. Most of those were relaxed by a learned potential and then loosely by DFT, which in a few left the potential's cell as it was.", "In our tests the cohesive energies of 22 transition metals missed by 0.4 eV per atom on average, and a compound carries its elements' errors in proportion.", "The states at the Fermi level are averaged over about 0.1 eV.", "A label such as Hf1 counts that element's sites, in the structure's order.", "Our list of phases has no other structure of this formula, so none was compared."], "structure": {"cell": {"a": 3.269, "c": 14.112}, "sites": [["Hf", "2g", 0, 0, 0.3387], ["Hf", "2h", "1/3", "2/3", 0.1585], ["Au", "1a", 0, 0, 0], ["Zn", "1d", "1/3", "2/3", 0.5], ["C", "2i", "2/3", "1/3", 0.2498]], "relaxed_in": "r²SCAN", "before_relaxation": {"source": "a calculated one from the Open Quantum Materials Database", "space_group": "P-6m2", "cell": {"a": 3.275, "c": 14.218}, "sites": [["Hf", "2g", 0, 0, 0.3386], ["Hf", "2h", "1/3", "2/3", 0.1599], ["Au", "1a", 0, 0, 0], ["Zn", "1d", "1/3", "2/3", 0.5], ["C", "2i", "2/3", "1/3", 0.2503]]}}, "values": {"formation_energy_eV_per_atom": -0.695, "energy_above_hull_meV_per_atom": 89, "cohesive_energy_eV_per_atom": 6.39, "band_gap_eV": 0.0, "states_at_fermi_level_per_eV_per_atom": 0.5, "unenhanced_sommerfeld_coefficient_mJ_per_K2_per_mol_of_atoms": 1.17, "density_g_per_cm3": 12.72, "volume_Å3_per_atom": 16.33, "magnetic_order": "none", "formation_energy_with_spin_orbit_eV_per_atom": -0.704, "band_gap_with_spin_orbit_eV": 0.0, "states_at_fermi_level_with_spin_orbit_per_eV_per_atom": 0.51, "dimensions_of_bonding": 3, "is_polar": false, "nearest_neighbours_Å": {"Hf–C": 2.27, "Hf–Au": 2.93, "Hf–Zn": 2.96}, "neighbours": {"Hf1": "3 C at 2.27 Å, 3 Zn at 2.96 Å and 9 Hf (3 at 3.17 and 6 at 3.27 Å)", "Hf2": "3 C at 2.29 Å, 3 Au at 2.93 Å and 9 Hf (3 at 3.17 and 6 at 3.27 Å)", "Au": "6 Hf at 2.93 Å and 6 Au at 3.27 Å [anticuboctahedron]", "Zn": "6 Hf at 2.96 Å and 6 Zn at 3.27 Å [anticuboctahedron]", "C": "6 Hf (3 at 2.27 and 3 at 2.29 Å) [CHf₆ octahedron]"}, "lowest_mixture_of_other_formulas": [{"formula": "Hf6AuC4", "space_group": "Cmcm", "share_of_atoms": 0.55, "formation_energy_eV_per_atom": -0.952, "structure_is_from": "Alexandria"}, {"formula": "Hf3Zn3C", "space_group": "Fd-3m", "share_of_atoms": 0.175, "formation_energy_eV_per_atom": -0.543, "structure_is_from": "the Materials Project"}, {"formula": "HfAuZn", "space_group": "P-62m", "share_of_atoms": 0.15, "formation_energy_eV_per_atom": -0.469, "structure_is_from": "OQMD"}, {"formula": "Hf3AuC", "space_group": "Cmcm", "share_of_atoms": 0.125, "formation_energy_eV_per_atom": -0.766, "structure_is_from": "OQMD"}], "energy_above_that_mixture_meV_per_atom": 89}, "notes_on_the_results": {"notes": ["Through its 3 C, each Hf shares edges with 3 Hf, and corners with 9 Hf (Hf–C–Hf 91 to 179°). That count leaves out Au and Zn.", "The formation energy is relative to hcp Hf, fcc Au, hcp Zn and graphite.", "No lower state came from starting with parallel spins."]}, "run_times": {"relaxation_and_ground_state": ["The learned potential PET-MAD, first guess at the structure, which DFT may not use (8 atoms): 12 s on 4 vCPUs (Intel Xeon).", "r²SCAN single point, 5 runs (8 atoms): from 17 s (363 k-points, light settings) to 40 s (900 k-points) on 4 vCPUs (Intel Xeon), summing to 2.5 min.", "r²SCAN relaxation (8 atoms, 363 k-points, 5 steps): 28 s on 4 vCPUs (Intel Xeon).", "r²SCAN relaxation (8 atoms, 900 k-points, 4 steps): 28 s on 16 vCPUs (Intel Xeon).", "r²SCAN single point with band energies (8 atoms, 432 k-points, bands at 150 k-points): 52 s on 4 vCPUs (Intel Xeon).", "r²SCAN single point with density of states (8 atoms, 162 k-points, 1,296-point k-mesh for the density of states): 35 s on 4 vCPUs (Intel Xeon).", "r²SCAN+SOC single point with density of states (8 atoms, 162 k-points, 1,296-point k-mesh for the density of states): 46 s on 16 vCPUs (Intel Xeon).", "Together these used 38 vCPU-minutes."]}}